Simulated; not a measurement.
{"formula": "Ca2MgAg4Ga3", "space_group": "P-4m2", "property": "relaxed structure and formation energy", "method": {"name": "r²SCAN", "program": "dft", "known_error": "On alloys and other crystals with few anions or none in our tests, it missed measured formation enthalpies by 0.05 eV per atom and volumes by 1.5% on average. Its competing phases and elements may have used any of our builds. Put on one zero, their energies agreed within 0.13 meV per atom in nine of ten, but about one magnetic run in fifty ended in another state."}, "notes": ["A learned potential took the relaxation's first steps, and DFT finished it. No distortion of lower symmetry was looked for, except any that an order of spins or orbitals brings, so the crystal may be unstable against one.", "The hull is built from a list of measured and predicted phases of these elements, in the same method. Most of those were relaxed by a learned potential and then loosely by DFT, which in a few left the potential's cell as it was.", "In our tests the cohesive energies of 22 transition metals missed by 0.4 eV per atom on average, and a compound carries its elements' errors in proportion.", "The states at the Fermi level are averaged over about 0.1 eV.", "A label such as Ag1 counts that element's sites, in the structure's order.", "The formation energy is relative to fcc Ca, hcp Mg, fcc Ag and α-Ga.", "Our list of phases has no other structure of this formula, so none was compared."], "structure": {"cell": {"a": 4.279, "c": 11.49}, "sites": [["Ca", "2g", 0, 0.5, 0.2633], ["Mg", "1a", 0, 0, 0], ["Ag", "1c", 0.5, 0.5, 0.5], ["Ag", "1d", 0, 0, 0.5], ["Ag", "2g", 0, 0.5, 0.8548], ["Ga", "1b", 0.5, 0.5, 0], ["Ga", "2g", 0, 0.5, 0.6334]], "relaxed_in": "r²SCAN", "before_relaxation": {"source": "a calculated one from the Alexandria database", "space_group": "P-4m2", "cell": {"a": 4.246, "c": 11.962}, "sites": [["Ca", "2g", 0, 0.5, 0.2616], ["Mg", "1a", 0, 0, 0], ["Ag", "1c", 0.5, 0.5, 0.5], ["Ag", "1d", 0, 0, 0.5], ["Ag", "2g", 0, 0.5, 0.8535], ["Ga", "1b", 0.5, 0.5, 0], ["Ga", "2g", 0, 0.5, 0.6374]]}}, "values": {"formation_energy_eV_per_atom": -0.284, "energy_above_hull_meV_per_atom": 88, "cohesive_energy_eV_per_atom": 2.87, "band_gap_eV": 0.0, "states_at_fermi_level_per_eV_per_atom": 0.49, "unenhanced_sommerfeld_coefficient_mJ_per_K2_per_mol_of_atoms": 1.15, "density_g_per_cm3": 5.88, "volume_Å3_per_atom": 21.04, "magnetic_order": "none", "dimensions_of_bonding": 3, "is_polar": false, "nearest_neighbours_Å": {"Ag–Ga": 2.54, "Mg–Ag": 2.71, "Ca–Ga": 3.25}, "neighbours": {"Ca": "6 Ga (4 at 3.25 and 2 at 3.71 Å), 8 Ag (4 at 3.32 and 4 at 3.46 Å) and 2 Mg at 3.71 Å", "Mg": "4 Ag at 2.71 Å, 4 Ga at 3.03 Å and 4 Ca at 3.71 Å [distorted cuboctahedron]", "Ag1 and Ag2": "4 Ga at 2.63 Å, 4 Ag at 3.03 Å and 4 Ca at 3.46 Å [distorted cuboctahedron]", "Ag3": "3 Ga (1 at 2.54 and 2 at 2.71 Å), 2 Mg at 2.71 Å and 4 Ca at 3.32 Å", "Ga1": "4 Ag at 2.71 Å, 4 Mg at 3.03 Å and 4 Ca at 3.71 Å [distorted cuboctahedron]", "Ga2": "5 Ag (1 at 2.54 and 4 at 2.63 Å) and 4 Ca at 3.25 Å"}, "lowest_mixture_of_other_formulas": [{"formula": "MgAg3", "space_group": "Cmcm", "share_of_atoms": 0.4, "formation_energy_eV_per_atom": -0.13, "structure_is_by_analogy": true}, {"formula": "CaGa2", "space_group": "P6_3/mmc", "share_of_atoms": 0.3, "formation_energy_eV_per_atom": -0.601, "structure_is_from": "the Materials Project"}, {"formula": "CaAgGa", "space_group": "Imm2", "share_of_atoms": 0.3, "formation_energy_eV_per_atom": -0.464, "structure_is_by_analogy": true}], "energy_above_that_mixture_meV_per_atom": 88}, "notes_on_the_results": {"notes": ["No lower state came from starting with parallel spins."]}, "run_times": {"relaxation_and_ground_state": ["The learned potential PET-MAD, first guess at the structure, which DFT may not use (10 atoms): 10 s on 4 vCPUs (Intel Xeon).", "r²SCAN single point, 5 runs (10 atoms): from 12 s (144 k-points, light settings) to 25 s (144 k-points, spin-polarised, light settings) on 4 vCPUs (AMD EPYC), summing to 99 s.", "r²SCAN relaxation, 2 runs (10 atoms): 10 s (196 k-points, 5 steps) and 22 s (384 k-points, 6 steps) on 16 vCPUs (AMD EPYC).", "r²SCAN single point with band energies (10 atoms, 256 k-points, bands at 121 k-points): 16 s on 16 vCPUs (AMD EPYC).", "Together these used 20 vCPU-minutes."]}}